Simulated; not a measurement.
{"formula": "HfNb2Sn", "space_group": "P4/mmm", "property": "plasma frequency and Fermi velocity", "method": {"name": "r²SCAN", "program": "The DFT code and BoltzTraP2 26.3.1", "known_error": "In our tests on 28 metals, its plasma frequencies missed the measured ones by 13% in the median and were mostly too high, most of all in the magnets Fe and FeSn, at 1.7 and 2.6 times the measured."}, "notes": ["BoltzTraP2 interpolated the bands from 4046 irreducible k-points. The sums over the Fermi surface are at 300 K, without spin–orbit coupling. The plasma frequency is Drude's, unscreened. All electrons are taken to have one mean free path λ, which isn't calculated. Correlations that make electrons heavier are left out."], "values": {"plasma_frequency_eV": 4.15, "rms_fermi_velocity_1e5_m_per_s": 4.44, "resistivity_times_mean_free_path_1e-16_ohm_m2": 13.7, "lowest_plasma_frequency_eV": 4.14, "highest_plasma_frequency_eV": 4.18, "resistivity_times_mean_free_path_along_best_axis_1e-16_ohm_m2": 13.3, "resistivity_times_mean_free_path_along_worst_axis_1e-16_ohm_m2": 13.9}, "structure": {"cell": {"a": 4.107, "c": 4.637}, "sites": [["Hf", "1a", 0, 0, 0], ["Nb", "2e", 0, 0.5, 0.5], ["Sn", "1c", 0.5, 0.5, 0]], "relaxed_in": "r²SCAN", "starting_structure": "a calculated one from the Alexandria database"}, "ground_state": {"method": "r²SCAN", "program": "dft", "energy_above_hull_meV_per_atom": 59, "magnetic_order": "none"}, "notes_on_the_results": {"notes": ["The plasma frequency is 4.14 eV in the ab plane and 4.18 along c, with a root mean square of 4.15. On their own k-mesh, these sums have 0.65 states per eV and atom at the Fermi level.", "The resistivity times λ is 13.9 × 10⁻¹⁶ Ω m² in the ab plane and 13.3 along c, with a harmonic mean of 13.7."]}, "run_times": {"this_property": ["r²SCAN single point with band energies, 7 runs (4 atoms, 588 k-points): from 9 s (bands at 100 k-points) to 24 s (bands at 588 k-points) on 4 vCPUs (Intel Xeon), summing to 2.0 min.", "r²SCAN single point with band energies, 3 runs (4 atoms, 588 k-points): from 5 s (bands at 1,530 k-points) to 18 s (bands at 2,023 k-points) on 16 vCPUs, summing to 31 s.", "BoltzTraP2, band interpolation and Boltzmann transport, 4 runs (4 atoms): from 6 s (3 bands, 100 irreducible k-points) to 22 s (4 bands, 1,530 irreducible k-points) on 4 vCPUs (Intel Xeon), summing to 44 s.", "BoltzTraP2, band interpolation and Boltzmann transport (4 atoms, 4 bands, 4,046 irreducible k-points): 89 s on 32 vCPUs (AMD EPYC).", "Together these used 67 vCPU-minutes."]}}